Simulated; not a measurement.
{"formula": "Zr3As", "space_group": "P4_2/n", "property": "orbital make-up of the electronic states", "method": {"name": "r²SCAN, with Löwdin's projections of the states", "program": "our DFT code", "known_error": "In our tests on 61 crystals, our DFT code and VASP agreed within 0.05 eV on a centre and 1 point on a share nine times in ten, but another choice of orbitals often changes a share by 10 to 60% of itself, and typically moves a centre by 0.1 eV, or by 0.3 for an early metal's d and 0.7 for a metal's p."}, "notes": ["Our DFT code projects the states on free atoms' orbitals, made orthogonal by Löwdin's method, and our own script averages over energy, so counts and shares are approximate.", "A shell's centre is the mean energy of the middle 80% of its filled states, over all its element's atoms, and its marks are the means around their 10% and 90% points. Its count includes its share of the bonds, so a formally empty shell has one too.", "Energies are from the Fermi level, and states are counted down to −17 eV. A shell may have gaps between its marks, so its centre is a mean and needn't be a level. Weight in a distant band can pull a mark far out, and the centre too.", "Densities of states are of both spins, and are converged to about 5%, except beside narrow peaks and in dips. Those at the Fermi level are averaged over about 0.1 eV, so beside a steep edge they take in its tail.", "The rest of the states lies in shells that aren't named, such as most elements' outer s, or in no orbital, as between the atoms. Most metals' empty p shells aren't projected on, so their neighbours' counts and shares take in part of that weight."], "values": {"filled_shells": {"Zr 4d": {"electrons_per_atom": 3.1, "centre_eV": -1.58, "lower_mark_eV": -4.7, "upper_mark_eV": -0.3}, "As 4s": {"electrons_per_atom": 1.5, "centre_eV": -11.85, "lower_mark_eV": -12.2, "upper_mark_eV": -10.5}, "As 4p": {"electrons_per_atom": 3.7, "centre_eV": -4.08, "lower_mark_eV": -5.2, "upper_mark_eV": -2.4}}, "states_at_the_fermi_level_per_eV_per_atom": 0.68, "mean_states_per_eV_per_atom_in_ranges_from_the_fermi_level": {"−1.5 to 0 eV": 1.07, "−0.3 to 0 eV": 0.9, "0 to 0.3 eV": 0.66, "0 to 1.5 eV": 0.69}, "shares_at_the_fermi_level_percent": {"Zr 4d": 86, "As 4p": 3, "the rest": 11}, "states_at_the_fermi_level_per_eV_per_atom_of_its_element": {"Zr 4d": 0.78, "As 4s": 0.008, "As 4p": 0.084}}, "structure": {"origin_choice": 2, "cell": {"a": 11.022, "c": 5.471}, "sites": [["Zr", "8g", 0.0347, 0.5689, 0.2385], ["Zr", "8g", 0.1107, 0.2234, 0.0337], ["Zr", "8g", 0.1445, 0.6667, 0.7124], ["As", "8g", 0.0443, 0.2096, 0.5388]], "relaxed_in": "r²SCAN", "starting_structure": "a calculated one from the Materials Project"}, "ground_state": {"method": "r²SCAN", "program": "our DFT code", "energy_above_hull_meV_per_atom": 0, "magnetic_order": "none"}, "notes_on_the_results": {"notes": ["Within 1.5 eV of the Fermi level the density of states, per eV and atom and averaged over about 0.1 eV, is highest (1.27) at −1.10 eV. It stays above half of that from −2.08 to +0.08 eV, which reaches beyond those 1.5 eV. Within 1.5 eV of the Fermi level it is lowest (0.54) at +0.90 eV."]}, "run_times": {"this_property": ["Our DFT code, r²SCAN single point with density of states (32 atoms, 112 k-points, 432-point k-mesh for the density of states): 3.5 min on 16 vCPUs (AMD EPYC)."]}}